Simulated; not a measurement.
{"formula": "V2CSe2", "space_group": "R-3m", "property": "relaxed structure and formation energy", "method": {"name": "r²SCAN+rVV10", "program": "dft", "known_error": "On layered crystals in our tests, it missed measured formation enthalpies by 0.08 eV per atom and volumes by 1.9% on average. Its competing phases and elements may have used any of our builds. Put on one zero, their energies agreed within 0.13 meV per atom in nine of ten, but about one magnetic run in fifty ended in another state."}, "notes": ["A learned potential took the relaxation's first steps, and DFT finished it. No distortion of lower symmetry was looked for, except any that an order of spins or orbitals brings, so the crystal may be unstable against one.", "The hull is built from a list of measured and predicted phases of these elements, in the same method. Most of those were relaxed by a learned potential and then loosely by DFT, which in a few left the potential's cell as it was.", "In our tests the cohesive energies of 22 transition metals missed by 0.4 eV per atom on average, and a compound carries its elements' errors in proportion.", "The states at the Fermi level are averaged over about 0.1 eV.", "The formation energy is relative to bcc V, graphite and trigonal Se.", "Our list of phases has no other structure of this formula, so none was compared."], "caution": "Some of these results are doubtful; see the notes after them.", "values": {"formation_energy_eV_per_atom": -0.755, "energy_above_hull_meV_per_atom": 108, "cohesive_energy_eV_per_atom": 5.35, "band_gap_eV": 0.0, "states_at_fermi_level_per_eV_per_atom": 0.21, "unenhanced_sommerfeld_coefficient_mJ_per_K2_per_mol_of_atoms": 0.5, "density_g_per_cm3": 5.97, "volume_Å3_per_atom": 15.13, "magnetic_order": "antiferromagnetic", "kind_of_order_is_decided_in_this_method": false, "net_moment_μB_per_formula_unit": 0.0, "dimensions_of_bonding": 2, "is_polar": false, "nearest_neighbours_Å": {"V–C": 2.09, "V–Se": 2.49}, "neighbours": {"V": "3 C at 2.09 Å, 3 Se at 2.49 Å and 3 V at 2.77 Å [VC₃Se₃ octahedron, angles 78 to 97°]", "C": "6 V at 2.09 Å", "Se": "3 V at 2.49 Å"}, "lowest_mixture_of_other_formulas": [{"formula": "V3Se4", "space_group": "C2/m", "share_of_atoms": 0.7, "formation_energy_eV_per_atom": -1.055, "structure_is_from": "the Materials Project"}, {"formula": "V6C5", "space_group": "P3_112", "share_of_atoms": 0.183, "formation_energy_eV_per_atom": -0.683, "structure_is_from": "the Materials Project"}, {"formula": "C", "share_of_atoms": 0.117}], "energy_above_that_mixture_meV_per_atom": 108}, "structure": {"cell": {"a": 3.12, "c": 26.925}, "sites": [["V", "6c", 0, 0, 0.3724], ["C", "3a", 0, 0, 0], ["Se", "6c", 0, 0, 0.2306]], "relaxed_in": "r²SCAN+rVV10", "before_relaxation": {"source": "a guess, made by putting other elements into a structure that a learned potential had relaxed, and scaling its cell", "space_group": "R-3m", "cell": {"a": 3.25, "c": 28.603}, "sites": [["V", "6c", 0, 0, 0.373], ["C", "3a", 0, 0, 0], ["Se", "6c", 0, 0, 0.2319]]}}, "notes_on_the_results": {"notes": ["Through its 3 C and 3 Se, V shares edges with 9 V, and corners with 3 V (V–C–V 180°).", "The strongest bonds, judged by their lengths, form layers, and the shortest contact between those is Se–Se at 3.89 Å.", "The magnetic order is undecided, since the lowest states are too close to rank with confidence. DFT often gives a metal weak moments that the real one lacks, so this one's may not be real.", "It has no gap, as the valence and conduction bands overlap, by at least 0.35 eV."]}, "run_times": {"relaxation_and_ground_state": ["The learned potential PET-OMat, first guess at the structure, which DFT may not use (5 atoms): 14 s on 4 vCPUs (AMD EPYC).", "r²SCAN+rVV10 single point, 8 runs: from 5 s (5 atoms, 432 k-points, light settings) to 22 s (5 atoms, 432 k-points, spin-polarised, light settings) on 4 vCPUs, summing to 86 s.", "r²SCAN+rVV10 single point, 4 runs (10 atoms, spin-polarised, light settings): from 7 s (216 k-points) to 11 s (392 k-points) on 16 vCPUs (AMD EPYC), summing to 38 s.", "r²SCAN+rVV10 relaxation, 4 runs: from 7 s (5 atoms, 675 k-points, 7 steps) to 29 s (10 atoms, 784 k-points, spin-polarised, 5 steps) on 16 vCPUs (AMD EPYC), summing to 58 s.", "r²SCAN+rVV10 single point with band energies, 3 runs (10 atoms, 784 k-points, spin-polarised): from 20 s (bands at 45 k-points) to 25 s (bands at 431 k-points) on 16 vCPUs (AMD EPYC), summing to 66 s.", "Together these used 50 vCPU-minutes."]}}